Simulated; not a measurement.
{"formula": "Ba2NiRuO6", "space_group": "R-3m", "property": "band gap", "method": {"name": "HSE06, without phonons or spin–orbit coupling", "program": "The DFT code, with its own PAW data", "known_error": "In our tests on 44 magnetic insulators of 3d metals, HSE06 missed the measured gap, mostly an edge of absorption, by 0.7 eV on average, and was usually too wide."}, "notes": ["An atomic sphere holds only a third to three quarters of a 4d or 5d ion's spin.", "The remaining notes are on the crystal's structure and ground state.", "r²SCAN+U can choose the wrong magnetic order, or give one to a crystal that really has none."], "caution": "Some of these results are doubtful; see the notes after them.", "structure": {"cell": {"a": 5.735, "c": 28.278}, "sites": [["Ba", "6c", 0, 0, 0.1266], ["Ba", "6c", 0, 0, 0.2871], ["Ni", "6c", 0, 0, 0.4083], ["Ru", "3a", 0, 0, 0], ["Ru", "3b", 0, 0, 0.5], ["O", "18h", 0.1542, 0.8458, 0.4588], ["O", "18h", 0.1589, 0.8411, 0.0389]], "relaxed_in": "r²SCAN+U (U = 2.4 eV on Ni)", "starting_structure": "a calculated one from the Alexandria database"}, "values": {"band_gap_eV": 0.85, "gap_type": null, "least_direct_gap_eV": null, "sizes_of_the_largest_moments_within_atomic_spheres_μB": {"Ni": 1.71, "Ru": 1.26, "O": 0.16}}, "ground_state": {"method": "r²SCAN+U", "program": "dft", "energy_above_hull_meV_per_atom": 31, "band_gap_eV": 0.0, "magnetic_order": "ferromagnetic"}, "notes_on_the_results": {"notes": ["By itself the majority spin has a gap of 0.85 eV, and the minority spin one of 1.83.", "The band edges were sought over the whole zone, but the least direct gap wasn't.", "HSE06's state is the lowest that the DFT code found in a search among other orbitals, spin states and valences, in the ground state's cell and magnetic order.", "It lies 21 meV per atom below the state that HSE06 reaches without a search, which has no gap.", "Its electrons have less symmetry than the structure, which wasn't relaxed in that state.", "A distortion would probably widen the gap.", "The search can miss a lower state, and doesn't try orders of the charges or orbitals that need a larger cell.", "The gap is from a k-mesh of 64 points, and changes by under 1% on one of 242.", "HSE06 can hold up moments and open a false gap in a compound of a 4d or 5d metal that is really a metal, as many ruthenates and molybdates are.", "The structure was relaxed as a metal's, since r²SCAN+U leaves it no gap.", "The remaining notes are on the crystal's structure and ground state.", "Another structure of this formula, one from Alexandria in space group Fm-3m, lies 9 meV per atom below the crystal.", "The Ru ions lie on a symmetry axis and, by a rough count from the net moment, may have their d level partly filled. Uniform strains that split it led to no clearly lower state, but no run started from a Jahn–Teller distortion that alternates from ion to ion. So r²SCAN+U could have missed a gap that needs such a distortion, or an order of the orbitals or charges.", "The crystal comes out as a metal with its U, which suits insulators: a U favours moments, and an order of charges or orbitals that would open a gap can be missed.", "The ground state leaves out spin–orbit coupling, which is strong on Ru, and can change or remove the moments, and with them the order and any gap."]}, "run_times": {"this_property": ["HSE06 single point (20 atoms, 64 k-points, spin-polarised): 2.0 min on 16 vCPUs (Intel Xeon).", "HSE06 search for a lower state of the electrons (20 atoms, 64 k-points, spin-polarised): 69 min on 16 vCPUs (Intel Xeon).", "HSE06 single point with a search for the band edges (20 atoms, 64 k-points, spin-polarised): 1.9 min on 16 vCPUs (Intel Xeon).", "HSE06 single point with a search for the band edges, on a denser k-mesh (20 atoms, 242 k-points, spin-polarised): 11 min on 16 vCPUs (Intel Xeon).", "Together these used 22 vCPU-hours."]}}